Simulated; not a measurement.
{"series": "The residual resistivity of amorphous Ti–W–N with about 10 at.% N", "what_changes": "the share of W, in place of Ti", "about": "These values are gathered from the members' own records, and the series may have further members that aren't given here. A pair of members is compared in the methods that have both. The methods disagree on it if two put it in opposite orders, each by more than any stated margin, and it's otherwise too close to tell if one is within that margin. Signs are counted likewise. A percentage is null where the mean size is within the margin. Agreement between methods doesn't show that they're right.", "quantities": [{"quantity": "the residual resistivity, in µΩ·cm", "methods_and_checks": ["The Kubo–Greenwood formula on plane-wave DFT in VASP, with our own extrapolation from an added scattering rate η to none, in three glasses of about 140 atoms that a learned potential quenched, with their atoms at rest after relaxations by a learned potential and then PBEsol. The cells' scatter leaves a value unsure by several per cent or more, in all the methods alike, so close members' order is unsure. We haven't tested the size of the glass's cell, or the speed of its quench. This method missed its lab check on glasses. r²SCAN (or PBEsol, for one with moments) was off by a factor of 1.5 on average, where our limit for passing is 1.35, against the measured resistivities of 14 amorphous alloys of transition metals with Si, Al or N. It was too low for 12 of them, and sevenfold too low for the richest in Si. It also put two of Ti with Si in the wrong order, among three pairs that differ only in composition. All were of two elements, only one had N, and none had Cu, Ru, Rh, Ir, B, C, O or two transition metals."], "members": [{"member": "17.9 at.% W", "note": "A glass began to crystallise in its first quench, and was cooled again faster.", "r²SCAN": 166.0, "PBEsol": 151.0, "LDA": 147.0}, {"member": "35.7 at.% W", "note": "A glass began to crystallise in its first quench, and was cooled again faster.", "r²SCAN": 157.0, "PBEsol": 144.0, "LDA": 140.0}, {"member": "54.3 at.% W", "note": "Its elements have begun to part, on the scale of the whole cell, so the value may depend on the cell's size.", "r²SCAN": 149.0, "PBEsol": 139.0, "LDA": 135.0}], "agreement": {"margin": 10.0, "all methods": {"on_each_member's_sign": {"agree": 3, "disagree": 0}, "on_each_pair's_order": {"agree": 1, "disagree": 0, "too_close_to_tell": 2}}, "PBEsol against r²SCAN": {"on_each_member's_sign": {"agree": 3, "disagree": 0}, "on_each_pair's_order": {"agree": 1, "disagree": 0, "too_close_to_tell": 2}, "mean_difference": -12.7, "mean_absolute_difference_as_percent_of_the_mean_size": 8.1, "mean_absolute_difference_in_changes_between_members_as_percent_of_their_mean_size": 29.4}, "LDA against r²SCAN": {"on_each_member's_sign": {"agree": 3, "disagree": 0}, "on_each_pair's_order": {"agree": 1, "disagree": 0, "too_close_to_tell": 2}, "mean_difference": -16.7, "mean_absolute_difference_as_percent_of_the_mean_size": 10.6, "mean_absolute_difference_in_changes_between_members_as_percent_of_their_mean_size": 29.4}}}]}